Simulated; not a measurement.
{"formula": "ScZr2Fe", "space_group": "Immm", "property": "magnetocrystalline anisotropy and orbital moments", "method": {"name": "r²SCAN with spin–orbit coupling, in the projected form, by second variation, summed by tetrahedra", "program": "dft", "known_error": "On 20 ferromagnetic metals in our tests, given their measured structures and orders, it had the measured easy direction for 16 and the anisotropy constant within a factor of two for 10, but another order can reverse its sign. r²SCAN has no unique form for spins that can tilt. On 60 random magnets with small cells, in the DFT code but with smearing, older PAW data and coarser k-meshes, the spin–orbit part in its multicollinear form, which we trust less, differed from the projected form's by a median of 21%, and had the other sign for 6. In the projected form, second variation came within 10% of self-consistent runs for 56 of the 58 of those that had both."}, "notes": ["The anisotropy is for 0 K, and includes the dipolar energy. We haven't tested the orbital moments against measurements.", "The remaining notes are on the crystal's structure and ground state.", "r²SCAN puts the magnetic metals Cr, Fe and Co too low in energy beside many of their compounds, so one that has been made can seem unstable, most of all where that element is among its competing phases.", "r²SCAN can give a metal moments that are too large, or that the real one lacks, and can choose the wrong order."], "structure": {"cell": {"a": 3.329, "b": 4.903, "c": 9.752}, "sites": [["Sc", "2a", 0, 0, 0], ["Zr", "4j", 0.5, 0, 0.2948], ["Fe", "2c", 0.5, 0.5, 0]], "relaxed_in": "r²SCAN", "starting_structure": "a calculated one from the Alexandria database"}, "values": {"anisotropy_constant_MJ_per_m3": 0.24, "anisotropy_energy_meV_per_magnetic_atom": 0.12, "easy_axis": "c", "hard_axis": "a", "direction_is_clear_of_the_k_point_error": true, "orbital_moments_μB": {"spins along c": {"Sc": -0.003, "Zr": -0.011, "Fe": 0.033}, "spins along b": {"Sc": -0.004, "Zr": -0.007, "Fe": 0.022}}}, "ground_state": {"method": "r²SCAN", "program": "dft", "energy_above_hull_meV_per_atom": 107, "magnetic_order": "antiferromagnetic"}, "notes_on_the_results": {"notes": ["In the calculated order, spins are parallel out to 4.90 Å, and opposed in all of the Fe–Fe pairs at 5.71 Å and in none at 5.93 Å. The real crystal's pattern can be another.", "Spin–orbit coupling is added to the collinear state by second variation. In r²SCAN the spin moments within atomic spheres are Sc ±0.22, Zr ±0.15, Fe ±1.45 μB.", "The easiest direction is c. Spins along b cost 0.117 meV per magnetic atom more, and along a, the hardest, 0.158. The barrier between the first two is K = 0.236 MJ/m³, to within about 0.004 from the k-points and how they are summed.", "In meV per magnetic atom, the energy along b less that along c is made of +0.123 from spin–orbit coupling in second variation with smearing, −0.004 from removing the smearing and −0.002 from the dipolar fields between the atoms (without a sample's shape). Half the change in each element's spin–orbit energy is Sc +0.001, Zr +0.096, Fe +0.027. That splits what two elements cause together equally between them, and would add up to the first part if second order were exact.", "Orbital moments are means over a site's atoms, projected on orthogonalised (Löwdin) atomic orbitals, in second variation, and positive where parallel to the atom's spin.", "The dipolar part is summed over the spin density of the run without spin–orbit coupling. It leaves out each atom's field on itself, taking an atom to be all the points that lie nearest to it. With touching spheres as the atoms, it would be −0.003 meV per magnetic atom, in place of −0.002.", "In its projected form, r²SCAN sees the spin density only along the direction that is being tested, so a tilt of the spins away from that direction has no exchange field.", "The finest k-mesh has 2,048 points. The directions' energies are summed on it by tetrahedra, which have no smearing but converge more slowly with the k-mesh. The density, the spin and orbital moments and the elements' shares have a Gaussian smearing of 0.1 eV. The PAW data and the cutoff, of 561 eV, are the defaults of the DFT code."]}, "run_times": {"this_property": ["r²SCAN single point (8 atoms, 256 k-points, spin-polarised): 20 s on 4 vCPUs (Intel Xeon).", "NumPy and SciPy, dipolar sum over the spin density: 3 s on 4 vCPUs (Intel Xeon).", "r²SCAN single point with force-theorem magnetic anisotropy, continued from the converged state, 2 runs (8 atoms, 256 k-points, spin-polarised): 93 s and 4.4 min (2,048-point k-mesh for the non-self-consistent bands) on 4 vCPUs (Intel Xeon).", "Together these used 25 vCPU-minutes."]}}